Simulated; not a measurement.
{"formula": "HfC", "space_group": "Fm-3m", "property": "relaxed structure and ground state", "method": {"name": "vdW-DF2", "program": "VASP 6.6.1", "in_general": "The crystal is relaxed with density functional theory in VASP, a plane-wave PAW code, using vdW-DF2, a nonlocal van der Waals functional, with spin. DFT starts from a learned potential's guess (PET-MAD or PET-OMat) where that lies near the starting structure, and from the starting structure too where the guess goes far. A few collinear magnetic orders are tried wherever a moment survives, and the relaxation keeps the starting symmetry unless such an order lowers it. All this is at 0 K, for perfectly ordered crystals, without zero-point energy, spin–orbit coupling or a Hubbard U. VASP gives the energies, forces and stresses, and our own optimiser moves the atoms and the cell, with the stress corrected for the finite cutoff."}, "values": {"volume_Å3_per_atom": 13.24, "density_g_per_cm3": 11.95, "formation_energy_eV_per_atom": -0.848, "band_gap_eV": 0.0, "magnetic_order": "none"}, "structure": {"cell": {"a": 4.732}, "sites": [["Hf", "4a", 0, 0, 0], ["C", "4b", 0.5, 0.5, 0.5]], "relaxed_in": "vdW-DF2", "starting_structure": "a calculated one from the Materials Project", "before_relaxation": {"space_group": "Fm-3m", "cell": {"a": 4.634}, "sites": [["Hf", "4a", 0, 0, 0], ["C", "4b", 0.5, 0.5, 0.5]]}}, "notes_on_the_results": {"notes": ["Relaxed HfC: space group Fm-3m, 2 atoms in the primitive cell, 13.24 Å³ per atom, 11.95 g/cm³", "Neighbours: Hf has 6 C at 2.37 Å and 12 Hf at 3.35 Å [HfC₆ octahedron]. C has 6 Hf at 2.37 Å.", "Formation energy: −0.848 eV per atom, from hcp Hf (space group P6_3/mmc) and graphite (space group P6_3/mmc).", "Magnetism: no moments. No lower state came from starting with parallel spins.", "Band gap (vdW-DF2): none, so it is a metal. Its electrons could fill whole bands, but these overlap the next by at least 1.31 eV. The density of states at the Fermi level, averaged over about 0.1 eV, is 0.13 per eV per atom."]}, "run_times": {"this_calculation": ["VASP, vdW-DF2 single point, 3 runs (2 atoms, light settings): from 11 s (11×11×11 k-mesh) to 16 s (11×11×11 k-mesh, spin-polarised) on 16 vCPUs (Intel Xeon), summing to 39 s.", "The learned potential PET-OMat, finite-difference Hessian to precondition DFT's relaxation, 2 runs (2 atoms): 8 to 9 s each on 4 vCPUs (AMD EPYC).", "VASP, vdW-DF2 relaxation, 2 runs (2 atoms, 3 steps): 37 s (16×16×16 k-mesh) and 43 s (12×12×12 k-mesh) on 16 vCPUs (AMD EPYC).", "VASP, vdW-DF2 single point with band energies (2 atoms, 12×12×12 k-mesh, bands at 145 k-points): 22 s on 16 vCPUs (AMD EPYC).", "Together these used 39 vCPU-minutes."]}}